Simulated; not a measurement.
{"formula": "Ni2MnV3(PO4)6", "space_group": "P1", "property": "electric field gradients and quadrupole couplings", "method": {"name": "r²SCAN+U (U = 2.4 eV on Ni, 1.7 eV on Mn and 1 eV on V)", "program": "our DFT code", "known_error": "In our tests on 74 crystals, none a known magnet or with a U, 83 quadrupole couplings lay typically 10% from the measured ones, but small ones can be far off, and in four salts with nearly degenerate d orbitals Fe's Mössbauer splittings were mostly 1.6 to 3 times too large."}, "notes": ["The gradients are for atoms at rest. Vzz is the tensor's principal value of largest size. A coupling is the size of eQVzz/h, for the isotope's tabulated quadrupole moment Q (Stone, IAEA, INDC(NDS)-0833, 2021). A site's number counts its element's sites in the structure's order.", "The gradients are those of the magnetic state, whose order, uneven filling of the orbitals or slight distortion can give a site a gradient or an asymmetry that the structure's symmetry forbids. Where it makes a site's atoms differ, the largest is given. An NQR line leaves out the hyperfine field of that order, which would split it.", "The remaining notes are on the crystal's structure and ground state.", "In our tests on oxides, the gap in r²SCAN with a U missed measured ones by 0.5 eV on average, and was about as often too wide as too narrow.", "r²SCAN+U can choose the wrong magnetic order, or give one to a crystal that really has none.", "With a U, an order of the d orbitals can distort a crystal far more than it really does."], "caution": "Some of these results are doubtful; see the notes after them.", "values": {"sites": {"Ni1": {"Vzz_1e21_V_per_m2": -2.45, "asymmetry": 0.07, "isotope": "61Ni", "quadrupole_coupling_size_MHz": 9.6, "highest_NQR_line_MHz": 4.8}, "Ni2": {"Vzz_1e21_V_per_m2": 2.76, "asymmetry": 0.19, "isotope": "61Ni", "quadrupole_coupling_size_MHz": 10.8, "highest_NQR_line_MHz": 5.44}, "Mn": {"Vzz_1e21_V_per_m2": -8.63, "asymmetry": 0.47, "isotope": "55Mn", "quadrupole_coupling_size_MHz": 68.9, "highest_NQR_line_MHz": 19.9}, "V1": {"Vzz_1e21_V_per_m2": -9.7, "asymmetry": 0.5, "Vzz_axis": "at 62° to its shortest bond (to O)", "isotope": "51V", "quadrupole_coupling_size_MHz": 12.2, "highest_NQR_line_MHz": 2.55}, "V2": {"Vzz_1e21_V_per_m2": -8.65, "asymmetry": 0.65, "Vzz_axis": "at 62° to its shortest bond (to O)", "isotope": "51V", "quadrupole_coupling_size_MHz": 10.9, "highest_NQR_line_MHz": 2.23}, "V3": {"Vzz_1e21_V_per_m2": -6.58, "asymmetry": 0.86, "Vzz_axis": "at 79° to its shortest bond (to O)", "isotope": "51V", "quadrupole_coupling_size_MHz": 8.27, "highest_NQR_line_MHz": 1.63}, "P1": {"Vzz_1e21_V_per_m2": -2.09, "asymmetry": 0.34}, "P2": {"Vzz_1e21_V_per_m2": -1.5, "asymmetry": 0.73}, "P3": {"Vzz_1e21_V_per_m2": -3.05, "asymmetry": 0.59}, "P4": {"Vzz_1e21_V_per_m2": -1.93, "asymmetry": 0.38}, "P5": {"Vzz_1e21_V_per_m2": -1.82, "asymmetry": 0.44}, "P6": {"Vzz_1e21_V_per_m2": -3.23, "asymmetry": 0.27}, "O1": {"Vzz_1e21_V_per_m2": 9.98, "asymmetry": 0.15, "isotope": "17O", "quadrupole_coupling_size_MHz": 6.18, "highest_NQR_line_MHz": 1.85}, "O2": {"Vzz_1e21_V_per_m2": 9.86, "asymmetry": 1.0, "isotope": "17O", "quadrupole_coupling_size_MHz": 6.1, "highest_NQR_line_MHz": 1.62}, "O3": {"Vzz_1e21_V_per_m2": 9.9, "asymmetry": 0.58, "isotope": "17O", "quadrupole_coupling_size_MHz": 6.13, "highest_NQR_line_MHz": 1.74}, "O4": {"Vzz_1e21_V_per_m2": 9.92, "asymmetry": 0.22, "isotope": "17O", "quadrupole_coupling_size_MHz": 6.14, "highest_NQR_line_MHz": 1.83}, "O5": {"Vzz_1e21_V_per_m2": 11.4, "asymmetry": 0.21, "isotope": "17O", "quadrupole_coupling_size_MHz": 7.07, "highest_NQR_line_MHz": 2.1}, "O6": {"Vzz_1e21_V_per_m2": 9.46, "asymmetry": 0.84, "isotope": "17O", "quadrupole_coupling_size_MHz": 5.86, "highest_NQR_line_MHz": 1.59}, "O7": {"Vzz_1e21_V_per_m2": 10.0, "asymmetry": 0.46, "isotope": "17O", "quadrupole_coupling_size_MHz": 6.21, "highest_NQR_line_MHz": 1.79}, "O8": {"Vzz_1e21_V_per_m2": 10.2, "asymmetry": 0.23, "isotope": "17O", "quadrupole_coupling_size_MHz": 6.33, "highest_NQR_line_MHz": 1.88}, "O9": {"Vzz_1e21_V_per_m2": 10.9, "asymmetry": 0.22, "isotope": "17O", "quadrupole_coupling_size_MHz": 6.77, "highest_NQR_line_MHz": 2.01}, "O10": {"Vzz_1e21_V_per_m2": 9.51, "asymmetry": 0.76, "isotope": "17O", "quadrupole_coupling_size_MHz": 5.89, "highest_NQR_line_MHz": 1.62}, "O11": {"Vzz_1e21_V_per_m2": 9.29, "asymmetry": 0.81, "isotope": "17O", "quadrupole_coupling_size_MHz": 5.75, "highest_NQR_line_MHz": 1.57}, "O12": {"Vzz_1e21_V_per_m2": 10.2, "asymmetry": 0.27, "isotope": "17O", "quadrupole_coupling_size_MHz": 6.32, "highest_NQR_line_MHz": 1.87}, "O13": {"Vzz_1e21_V_per_m2": 9.62, "asymmetry": 0.2, "isotope": "17O", "quadrupole_coupling_size_MHz": 5.96, "highest_NQR_line_MHz": 1.77}, "O14": {"Vzz_1e21_V_per_m2": 9.52, "asymmetry": 0.83, "isotope": "17O", "quadrupole_coupling_size_MHz": 5.89, "highest_NQR_line_MHz": 1.6}, "O15": {"Vzz_1e21_V_per_m2": 9.48, "asymmetry": 0.71, "isotope": "17O", "quadrupole_coupling_size_MHz": 5.87, "highest_NQR_line_MHz": 1.63}, "O16": {"Vzz_1e21_V_per_m2": 9.68, "asymmetry": 0.09, "isotope": "17O", "quadrupole_coupling_size_MHz": 5.99, "highest_NQR_line_MHz": 1.8}, "O17": {"Vzz_1e21_V_per_m2": 10.2, "asymmetry": 0.27, "isotope": "17O", "quadrupole_coupling_size_MHz": 6.32, "highest_NQR_line_MHz": 1.87}, "O18": {"Vzz_1e21_V_per_m2": 9.97, "asymmetry": 0.68, "isotope": "17O", "quadrupole_coupling_size_MHz": 6.17, "highest_NQR_line_MHz": 1.72}, "O19": {"Vzz_1e21_V_per_m2": 9.39, "asymmetry": 0.76, "isotope": "17O", "quadrupole_coupling_size_MHz": 5.81, "highest_NQR_line_MHz": 1.6}, "O20": {"Vzz_1e21_V_per_m2": 9.68, "asymmetry": 0.1, "isotope": "17O", "quadrupole_coupling_size_MHz": 5.99, "highest_NQR_line_MHz": 1.79}, "O21": {"Vzz_1e21_V_per_m2": 10.1, "asymmetry": 0.19, "isotope": "17O", "quadrupole_coupling_size_MHz": 6.26, "highest_NQR_line_MHz": 1.86}, "O22": {"Vzz_1e21_V_per_m2": 9.7, "asymmetry": 0.92, "isotope": "17O", "quadrupole_coupling_size_MHz": 6.0, "highest_NQR_line_MHz": 1.61}, "O23": {"Vzz_1e21_V_per_m2": 9.52, "asymmetry": 0.6, "isotope": "17O", "quadrupole_coupling_size_MHz": 5.89, "highest_NQR_line_MHz": 1.67}, "O24": {"Vzz_1e21_V_per_m2": 9.16, "asymmetry": 0.19, "isotope": "17O", "quadrupole_coupling_size_MHz": 5.67, "highest_NQR_line_MHz": 1.69}}}, "structure": {"cell": {"a": 8.284, "b": 8.35, "c": 8.459, "alpha": 60.62, "beta": 61.43, "gamma": 61.52}, "sites": [["Ni", "1a", 0, 0, 0], ["Ni", "1a", 0.4979, 0.5035, 0.4989], ["Mn", "1a", 0.1364, 0.1446, 0.1429], ["V", "1a", 0.3559, 0.3582, 0.3557], ["V", "1a", 0.6414, 0.6473, 0.6412], ["V", "1a", 0.8573, 0.8629, 0.8588], ["P", "1a", 0.0469, 0.752, 0.4568], ["P", "1a", 0.2499, 0.5423, 0.9567], ["P", "1a", 0.4545, 0.0435, 0.7456], ["P", "1a", 0.5402, 0.9598, 0.2478], ["P", "1a", 0.7508, 0.4573, 0.0416], ["P", "1a", 0.9503, 0.254, 0.5455], ["O", "1a", 0.0125, 0.81, 0.6148], ["O", "1a", 0.0555, 0.9156, 0.2582], ["O", "1a", 0.09, 0.7401, 0.9476], ["O", "1a", 0.1158, 0.3262, 0.4944], ["O", "1a", 0.1854, 0.3824, 0.9929], ["O", "1a", 0.2478, 0.5902, 0.4328], ["O", "1a", 0.2581, 0.0463, 0.8976], ["O", "1a", 0.3226, 0.4966, 0.1147], ["O", "1a", 0.3828, 0.9959, 0.181], ["O", "1a", 0.4095, 0.5639, 0.7578], ["O", "1a", 0.441, 0.244, 0.5824], ["O", "1a", 0.4924, 0.1189, 0.3203], ["O", "1a", 0.5105, 0.8839, 0.6681], ["O", "1a", 0.5562, 0.7598, 0.4121], ["O", "1a", 0.588, 0.4365, 0.2395], ["O", "1a", 0.6124, 0.0042, 0.8138], ["O", "1a", 0.6806, 0.5055, 0.8811], ["O", "1a", 0.7392, 0.9505, 0.0921], ["O", "1a", 0.751, 0.4179, 0.5672], ["O", "1a", 0.8148, 0.6148, 0.0094], ["O", "1a", 0.8871, 0.6805, 0.4973], ["O", "1a", 0.9103, 0.2582, 0.0527], ["O", "1a", 0.9441, 0.0953, 0.7441], ["O", "1a", 0.978, 0.1912, 0.395]], "relaxed_in": "r²SCAN+U (U = 2.4 eV on Ni, 1.7 eV on Mn and 1 eV on V)", "starting_structure": "a calculated one from the Materials Project"}, "ground_state": {"method": "r²SCAN+U", "program": "our DFT code", "energy_above_hull_meV_per_atom": 35, "magnetic_order": "ferromagnetic", "kind_of_order_is_decided_in_this_method": false}, "notes_on_the_results": {"notes": ["By Löwdin's projections, V1's d orbitals hold 3.07 electrons, and dxy + dx²−y² − (dxz + dyz)/2 − dz² is −0.57, with z along the axis of Vzz; V2's d orbitals hold 3.08 electrons, and dxy + dx²−y² − (dxz + dyz)/2 − dz² is −0.52, with z along the axis of Vzz; V3's d orbitals hold 3.16 electrons, and dxy + dx²−y² − (dxz + dyz)/2 − dz² is −0.53, with z along the axis of Vzz. These counts move charge from anions to cations, so they compare only between sites with like neighbours, and to about 0.03 electron. A positive imbalance makes Vzz more positive, but uneven p orbitals, which aren't counted, often outweigh it.", "The gradient at Ni1 and Ni2 is less sure than the known error says. In our repeats of gradients over 0.3 × 10²¹ V/m² that passed our other checks, our DFT code's and VASP's sizes differed by over a quarter at 17 of 48 sites of Ni and 12 of 44 of Ir, against 4% of all others.", "Where the asymmetry is near 1, Vzz's sign and axis say little.", "The remaining notes are on the crystal's structure and ground state.", "The crystal's relaxation began in space group R3 with 36 atoms in the primitive cell, and didn't keep that symmetry.", "The magnetic order is undecided, since the lowest states are too close to rank with confidence.", "The electrons with a U may settle in several states, and this is the lowest that a search found in this cell."]}, "run_times": {"this_property": ["Our DFT code, r²SCAN+U single point with electric field gradients (36 atoms, 180 k-points, spin-polarised): 6.6 min on 16 vCPUs (AMD EPYC).", "Our DFT code, r²SCAN+U single point (36 atoms, 180 k-points, spin-polarised): 8.1 min on 16 vCPUs (AMD EPYC).", "Together these used 3.9 vCPU-hours."]}}